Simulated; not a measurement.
{"formula": "Cs2AgCuF6", "space_group": "I4/mmm", "property": "altermagnetism and spin splitting", "method": {"name": "r²SCAN+U (U = 3 eV on Cu)", "program": "dft", "known_error": "Its classing of a given order agreed with a second analysis for all 137 antiferromagnets in our tests, so it is as sure as the calculated order and structure."}, "notes": ["In the calculated order, spins are opposed in all of the Ag–Cu pairs at 4.31 Å and in none at 4.47 Å. The real crystal's pattern can be another.", "The remaining notes are on the crystal's structure and ground state.", "r²SCAN+U can choose the wrong magnetic order, or give one to a crystal that really has none.", "Where Cu is beyond divalent, the gap and the moments can be false: r²SCAN with a U gave both to LaCuO₃, whose films are paramagnetic metals (Wang et al., arXiv:2504.07369, 2025)."], "caution": "The crystal's structure or ground state is in some doubt; see the notes after the results.", "values": {"is_altermagnet": false, "largest_spin_moment_within_a_sphere_μB": 0.78}, "structure": {"cell": {"a": 6.1, "c": 8.943}, "sites": [["Cs", "4d", 0, 0.5, 0.25], ["Ag", "2a", 0, 0, 0], ["Cu", "2b", 0, 0, 0.5], ["F", "4e", 0, 0, 0.2293], ["F", "8h", 0.278, 0.278, 0]], "relaxed_in": "r²SCAN+U (U = 3 eV on Cu)", "starting_structure": "a calculated one from the Open Quantum Materials Database"}, "ground_state": {"method": "r²SCAN+U", "program": "dft", "energy_above_hull_meV_per_atom": 9, "magnetic_order": "antiferromagnetic"}, "notes_on_the_results": {"notes": ["It isn't an altermagnet, since a translation takes one spin's atoms to the other's, which makes the two spins' bands the same at every k-point. None of the orders that were searched is one.", "The remaining notes are on the crystal's structure and ground state.", "The crystal has moments on Ag, which has no U, and in our tests on such compounds so narrow a gap in r²SCAN+U was typically a seventh of HSE06's."]}}